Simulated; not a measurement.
{"material": "amorphous Be₀.₈Ta₀.₂O₁.₃ on GaN", "family": "amorphous insulators on GaN and silicon carbide", "design": {"channel": "GaN", "host": "Be", "guest": "Ta", "share": 0.2, "nitrogen": 0}, "what": "one cell of amorphous Be₀.₈Ta₀.₂O₁.₃", "formula": "Be48Ta12O78", "method": "Quenched from the melt with the learned potential PET-MAD, which also gave the vibrations, and relaxed with its cell in r²SCAN (our DFT code). The gap with vibrations is from one snapshot, so its difference from the gap at rest is noisy. A gap is at Γ. It passes over one filled level for every 20 anions, and up to as many empty ones that are spread over fewer than ten atoms. The optical permittivity is from r²SCAN in VASP.", "check_against_measurements": {"summary": "Barriers for holes were compared with 18 photoemission values from three groups, mostly of simple oxides on GaN. A change of insulator within one group's values was 0.63 eV off, against 1.03 eV for predicting no change, but among the metal oxides alone it was hardly better than predicting no change. Barriers for electrons failed the same check (1.6 eV off, no better than no change), and oxynitrides, the interface's own dipole and the other properties are unchecked.", "properties": {"barrier for holes": {"bar": "missed, with an error in a change of 0.63 eV, where 0.5 was allowed and predicting no change gives 1.03", "least_change_taken_as_resolved": "0.65 eV"}}, "failed": {"barrier for electrons": "an error in a change of 1.63 eV, against a bar of 0.50 and 1.60 for predicting no change"}}, "known_limit": "Against 12 measured cases on GaN and SiC, ten of this method's conduction edges were within about 0.8 eV, as often high as low. MgO's was about 3 eV too low, and that of an oxide of Al and Ti 1.5 eV too high. So a change in the barrier for electrons between insulators was no better than predicting none.", "caveats": ["By our own rule, a cell is partly crystallised if its cations' strongest Bragg peak is over half a perfect crystal's. Glassy ones have 0.15 to 0.4 of it, and some lie between.", "The hybrid's gaps of these glasses can miss those of real films by about 2 eV either way. Silica's is 9.9 eV against a measured 8.9 (Afanas'ev and Stesmans, 2000), and MgO's barriers on GaN are 2.3 eV for holes and 0.1 for electrons, against a measured 1.2 and 2.8 (Supardan and colleagues, 2019)."], "quench_ps": 15.3, "partly_crystallised": false, "density_g_cm3": 4.639, "optical_permittivity_zz": 3.278, "gap_ev": {"r2scan": 4.343, "hse06": 5.53, "dielectric_dependent_pbe0": 6.858, "dielectric_dependent_pbe0_with_vibrations": 6.876}, "cations": {"Be": {"anions_around": 3.625, "median_bond_angstrom": 1.609}, "Ta": {"anions_around": 5.917, "median_bond_angstrom": 1.985}}, "largest_force_left_ev_angstrom": 0.038, "structure_from_learned_potential": {"lattice_angstrom": [[11.158, 0.0, 0.0], [0.0, 11.158, 0.0], [0.0, 0.0, 11.158]], "sites_fractional": [["O", 0.5741, 0.0118, 0.1673], ["Be", 0.2605, 0.2058, 0.0804], ["O", 0.2235, 0.0271, 0.5551], ["O", 0.0658, 0.5329, 0.5769], ["O", 0.2004, 0.4169, 0.7625], ["Be", 0.7623, 0.8285, 0.6609], ["Ta", 0.9633, 0.2273, 0.7356], ["Be", 0.9782, 0.9149, 0.0176], ["Be", 0.5944, 0.4662, 0.809], ["O", 0.9851, 0.2478, 0.1297], ["O", 0.651, 0.0317, 0.4225], ["O", 0.9308, 0.0592, 0.0244], ["O", 0.503, 0.5687, 0.7422], ["Be", 0.3763, 0.6413, 0.9603], ["O", 0.4306, 0.7522, 0.8791], ["O", 0.4858, 0.348, 0.7962], ["O", 0.3559, 0.5002, 0.9101], ["O", 0.4381, 0.3837, 0.1508], ["Be", 0.479, 0.0867, 0.0855], ["O", 0.8397, 0.5021, 0.559], ["Be", 0.8162, 0.7927, 0.889], ["Be", 0.9146, 0.1211, 0.1576], ["Be", 0.95, 0.9468, 0.7726], ["Be", 0.6307, 0.1942, 0.4461], ["O", 0.7744, 0.8736, 0.2356], ["O", 0.6006, 0.4908, 0.4735], ["Ta", 0.2961, 0.8067, 0.3639], ["O", 0.0962, 0.2139, 0.6316], ["O", 0.2431, 0.539, 0.1837], ["Be", 0.2115, 0.1346, 0.6482], ["Be", 0.9055, 0.9798, 0.5529], ["Ta", 0.1677, 0.762, 0.8509], ["O", 0.89, 0.0878, 0.8023], ["O", 0.4264, 0.7612, 0.6362], ["O", 0.2898, 0.5324, 0.5527], ["Be", 0.2864, 0.7541, 0.6364], ["O", 0.5949, 0.4601, 0.954], ["O", 0.0096, 0.9619, 0.6444], ["Ta", 0.9624, 0.4948, 0.4343], ["O", 0.4837, 0.9786, 0.9754], ["O", 0.9647, 0.4131, 0.7604], ["O", 0.3828, 0.3492, 0.5991], ["O", 0.2304, 0.3194, 0.426], ["Be", 0.0818, 0.3152, 0.2062], ["Ta", 0.9157, 0.6212, 0.0142], ["O", 0.965, 0.0297, 0.2541], ["Be", 0.1714, 0.6061, 0.5047], ["O", 0.6215, 0.7612, 0.4577], ["O", 0.4048, 0.4247, 0.3658], ["Be", 0.1035, 0.5536, 0.2388], ["Be", 0.584, 0.0791, 0.9135], ["O", 0.4457, 0.6373, 0.0826], ["O", 0.5965, 0.58, 0.2241], ["O", 0.0172, 0.2595, 0.8981], ["O", 0.0281, 0.6758, 0.8752], ["O", 0.9059, 0.452, 0.0098], ["Ta", 0.4724, 0.2163, 0.679], ["O", 0.1714, 0.1185, 0.9894], ["Be", 0.3167, 0.4126, 0.4833], ["O", 0.7927, 0.6563, 0.8844], ["Be", 0.193, 0.0534, 0.4113], ["O", 0.3718, 0.1482, 0.1504], ["Be", 0.6846, 0.9064, 0.4995], ["O", 0.7831, 0.4028, 0.209], ["Be", 0.2256, 0.817, 0.0843], ["Be", 0.0099, 0.4018, 0.9205], ["Ta", 0.7049, 0.6149, 0.4919], ["Be", 0.4671, 0.7055, 0.7548], ["O", 0.8146, 0.8809, 0.5383], ["O", 0.3005, 0.8144, 0.1968], ["Be", 0.7516, 0.603, 0.7649], ["O", 0.5402, 0.1964, 0.9961], ["O", 0.1624, 0.9284, 0.3437], ["O", 0.8755, 0.816, 0.0181], ["Be", 0.2501, 0.1836, 0.882], ["Be", 0.6082, 0.9252, 0.0366], ["O", 0.8327, 0.8658, 0.7781], ["O", 0.5647, 0.0996, 0.7775], ["Be", 0.7606, 0.2849, 0.2731], ["Be", 0.5341, 0.3852, 0.4115], ["O", 0.4137, 0.8939, 0.4444], ["Ta", 0.7064, 0.0175, 0.2644], ["O", 0.264, 0.8915, 0.9549], ["Be", 0.0286, 0.1725, 0.0071], ["O", 0.8353, 0.2769, 0.6387], ["Be", 0.979, 0.0914, 0.376], ["O", 0.3846, 0.6594, 0.3519], ["Be", 0.0768, 0.9497, 0.2336], ["Be", 0.5771, 0.6753, 0.1147], ["Be", 0.7382, 0.5399, 0.225], ["O", 0.0158, 0.4343, 0.2459], ["O", 0.6143, 0.8977, 0.6266], ["O", 0.0986, 0.1485, 0.3901], ["O", 0.2346, 0.6843, 0.9971], ["Ta", 0.4102, 0.5489, 0.2265], ["O", 0.0494, 0.6302, 0.1228], ["O", 0.8015, 0.6395, 0.137], ["O", 0.7201, 0.4698, 0.7524], ["O", 0.6372, 0.7909, 0.0689], ["O", 0.3318, 0.1058, 0.3855], ["O", 0.5261, 0.2513, 0.3576], ["Be", 0.8228, 0.4192, 0.6756], ["Be", 0.7691, 0.7852, 0.1237], ["O", 0.2936, 0.1599, 0.755], ["Be", 0.5501, 0.0043, 0.6762], ["Be", 0.8253, 0.0538, 0.928], ["O", 0.4476, 0.0609, 0.6008], ["Be", 0.5128, 0.8166, 0.5449], ["Ta", 0.4753, 0.3544, 0.9862], ["O", 0.0971, 0.5931, 0.3753], ["Be", 0.1076, 0.2606, 0.4667], ["O", 0.1003, 0.9042, 0.1017], ["Be", 0.3675, 0.0206, 0.4988], ["O", 0.3, 0.2886, 0.9583], ["O", 0.731, 0.6845, 0.6532], ["O", 0.5941, 0.2399, 0.5751], ["O", 0.7008, 0.012, 0.961], ["O", 0.2114, 0.2783, 0.1925], ["O", 0.2532, 0.6473, 0.744], ["O", 0.8197, 0.5877, 0.3625], ["O", 0.7815, 0.1591, 0.2036], ["O", 0.1262, 0.461, 0.9767], ["Be", 0.0802, 0.4647, 0.6982], ["Be", 0.9076, 0.3874, 0.1436], ["Be", 0.2362, 0.4177, 0.9093], ["O", 0.2147, 0.7445, 0.5088], ["Be", 0.1671, 0.5699, 0.0573], ["Ta", 0.3503, 0.4885, 0.7103], ["O", 0.9776, 0.3293, 0.4577], ["Ta", 0.3532, 0.2489, 0.3003], ["O", 0.0526, 0.9146, 0.8843], ["O", 0.2093, 0.8551, 0.7105], ["O", 0.7477, 0.2636, 0.407], ["O", 0.8935, 0.0987, 0.4822], ["Be", 0.4022, 0.8773, 0.932], ["Be", 0.853, 0.2363, 0.4952], ["Be", 0.1405, 0.9346, 0.6236], ["Be", 0.1555, 0.9783, 0.9785]]}, "structure_after_r2scan": {"lattice_angstrom": [[11.127, 0.082, -0.096], [0.082, 11.111, -0.05], [-0.096, -0.05, 11.155]], "sites_fractional": [["O", 0.5888, 0.0146, 0.169], ["Be", 0.2653, 0.2065, 0.0791], ["O", 0.2205, 0.0257, 0.5531], ["O", 0.0656, 0.533, 0.5779], ["O", 0.2018, 0.417, 0.7627], ["Be", 0.7599, 0.8285, 0.6591], ["Ta", 0.9604, 0.2268, 0.7359], ["Be", 0.978, 0.9155, 0.0158], ["Be", 0.5953, 0.4666, 0.8095], ["O", 0.9868, 0.2481, 0.1295], ["O", 0.6535, 0.0296, 0.4198], ["O", 0.9317, 0.0611, 0.0214], ["O", 0.502, 0.5687, 0.7452], ["Be", 0.3768, 0.6422, 0.9631], ["O", 0.4296, 0.7525, 0.8826], ["O", 0.4844, 0.3493, 0.7959], ["O", 0.3572, 0.5008, 0.9128], ["O", 0.4451, 0.3876, 0.1513], ["Be", 0.4879, 0.0884, 0.0891], ["O", 0.8406, 0.505, 0.5579], ["Be", 0.8163, 0.7942, 0.8874], ["Be", 0.9107, 0.1262, 0.1518], ["Be", 0.95, 0.9451, 0.7694], ["Be", 0.6317, 0.1887, 0.4452], ["O", 0.7769, 0.8656, 0.2401], ["O", 0.5992, 0.4881, 0.4749], ["Ta", 0.2912, 0.8052, 0.3677], ["O", 0.0926, 0.2071, 0.6381], ["O", 0.2448, 0.5403, 0.185], ["Be", 0.211, 0.1306, 0.6505], ["Be", 0.9045, 0.9746, 0.5505], ["Ta", 0.1681, 0.7638, 0.8521], ["O", 0.887, 0.0874, 0.7993], ["O", 0.4271, 0.7625, 0.6395], ["O", 0.2887, 0.5333, 0.5527], ["Be", 0.2869, 0.7561, 0.6411], ["O", 0.5998, 0.4585, 0.9538], ["O", 0.0093, 0.9544, 0.642], ["Ta", 0.963, 0.4972, 0.4331], ["O", 0.4858, 0.9799, 0.9795], ["O", 0.9643, 0.4145, 0.7596], ["O", 0.3826, 0.3472, 0.5961], ["O", 0.2265, 0.3208, 0.4236], ["Be", 0.0841, 0.3152, 0.2058], ["Ta", 0.9163, 0.6211, 0.0121], ["O", 0.9503, 0.0271, 0.2523], ["Be", 0.169, 0.6091, 0.5079], ["O", 0.616, 0.7607, 0.4556], ["O", 0.4015, 0.4239, 0.3659], ["Be", 0.1049, 0.5546, 0.2398], ["Be", 0.5847, 0.0774, 0.9144], ["O", 0.4455, 0.6403, 0.0868], ["O", 0.5993, 0.585, 0.2294], ["O", 0.0164, 0.2599, 0.8985], ["O", 0.0294, 0.6769, 0.8744], ["O", 0.9066, 0.4512, 0.0096], ["Ta", 0.4763, 0.2171, 0.6772], ["O", 0.174, 0.1198, 0.9892], ["Be", 0.3142, 0.4134, 0.482], ["O", 0.792, 0.6574, 0.8819], ["Be", 0.188, 0.0521, 0.4091], ["O", 0.3775, 0.148, 0.1518], ["Be", 0.6812, 0.9043, 0.4962], ["O", 0.7857, 0.4049, 0.2096], ["Be", 0.2256, 0.8182, 0.0866], ["Be", 0.0111, 0.4017, 0.9207], ["Ta", 0.7013, 0.6142, 0.4897], ["Be", 0.4676, 0.7063, 0.7582], ["O", 0.8125, 0.8769, 0.5356], ["O", 0.2987, 0.8154, 0.2016], ["Be", 0.749, 0.6036, 0.7625], ["O", 0.5444, 0.1964, 0.9975], ["O", 0.1518, 0.926, 0.3451], ["O", 0.8758, 0.8168, 0.0176], ["Be", 0.2537, 0.183, 0.8816], ["Be", 0.6131, 0.9266, 0.04], ["O", 0.8335, 0.8649, 0.7759], ["O", 0.5648, 0.0981, 0.7785], ["Be", 0.7593, 0.2854, 0.2684], ["Be", 0.5298, 0.3824, 0.4158], ["O", 0.4102, 0.8923, 0.447], ["Ta", 0.7241, 0.0178, 0.2675], ["O", 0.2648, 0.8925, 0.9607], ["Be", 0.0308, 0.173, 0.0063], ["O", 0.8349, 0.2799, 0.6337], ["Be", 0.9754, 0.0895, 0.3737], ["O", 0.3821, 0.6582, 0.3587], ["Be", 0.0669, 0.9457, 0.2335], ["Be", 0.577, 0.6784, 0.1192], ["Be", 0.7416, 0.543, 0.2265], ["O", 0.019, 0.4352, 0.2462], ["O", 0.614, 0.8981, 0.6249], ["O", 0.0943, 0.1492, 0.3802], ["O", 0.234, 0.6857, 0.9994], ["Ta", 0.4126, 0.5508, 0.2295], ["O", 0.0506, 0.631, 0.1233], ["O", 0.8033, 0.6384, 0.1351], ["O", 0.7194, 0.4695, 0.75], ["O", 0.6374, 0.791, 0.0705], ["O", 0.3263, 0.1028, 0.3838], ["O", 0.523, 0.2477, 0.362], ["Be", 0.8235, 0.4214, 0.6732], ["Be", 0.7704, 0.7834, 0.1242], ["O", 0.2959, 0.158, 0.7555], ["Be", 0.5485, 0.0038, 0.6761], ["Be", 0.8247, 0.0544, 0.9247], ["O", 0.4467, 0.0628, 0.5978], ["Be", 0.5109, 0.816, 0.5465], ["Ta", 0.4797, 0.356, 0.9877], ["O", 0.097, 0.5966, 0.3764], ["Be", 0.1044, 0.2638, 0.4532], ["O", 0.0982, 0.9055, 0.1025], ["Be", 0.3636, 0.0198, 0.4984], ["O", 0.3038, 0.2881, 0.959], ["O", 0.726, 0.6847, 0.6519], ["O", 0.5994, 0.2358, 0.5763], ["O", 0.7032, 0.0089, 0.9585], ["O", 0.2142, 0.2802, 0.1891], ["O", 0.2539, 0.648, 0.7441], ["O", 0.8187, 0.5892, 0.3618], ["O", 0.7796, 0.1647, 0.1933], ["O", 0.1276, 0.4615, 0.9763], ["Be", 0.0792, 0.4649, 0.6993], ["Be", 0.9085, 0.388, 0.1432], ["Be", 0.2385, 0.4179, 0.9098], ["O", 0.2097, 0.7485, 0.5148], ["Be", 0.1682, 0.571, 0.0584], ["Ta", 0.3502, 0.4877, 0.7108], ["O", 0.9752, 0.3296, 0.4554], ["Ta", 0.3524, 0.2458, 0.3016], ["O", 0.0525, 0.9158, 0.884], ["O", 0.2138, 0.8597, 0.7155], ["O", 0.7464, 0.2585, 0.4017], ["O", 0.894, 0.0953, 0.4807], ["Be", 0.4032, 0.8785, 0.9372], ["Be", 0.8523, 0.2362, 0.4928], ["Be", 0.1413, 0.929, 0.62], ["Be", 0.1557, 0.9801, 0.9797]]}, "run_times": ["r²SCAN and HSE06 on the channel's crystal in our DFT code (4 atoms): 11 s on 16 vCPUs (Intel Xeon).", "melt, quench and vibrations of the glass with PET-MAD, 6 runs (138 atoms): 2,430 to 3,084 s each on 4 vCPUs (AMD EPYC).", "r²SCAN relaxation of the glass in our DFT code, 6 runs (138 atoms): 204 to 614 s each on 16 vCPUs (Intel Xeon).", "levels of the glass in our DFT code, once with HSE06 and twice with dielectric-dependent PBE0, 6 runs (138 atoms): 223 to 727 s each on 16 vCPUs (AMD EPYC, Intel Xeon).", "melt and quench of the insulator on the channel with PET-MAD, 10 runs (315 atoms): 1,153 to 2,003 s each on 16 vCPUs (AMD EPYC, Intel Xeon).", "r²SCAN relaxation of the stack in our DFT code, 10 runs (405 atoms): 455 to 844 s each on 16 vCPUs (Intel Xeon)."]}